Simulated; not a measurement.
{"formula": "IrAgZn6", "space_group": "Pmm2", "property": "Mössbauer parameters", "of": {"nucleus": "193Ir"}, "method": {"name": "r²SCAN", "program": "dft", "known_error": "These runs use's own PAW data, which differ from the ground state's."}, "notes": ["Spin–orbit coupling is left out, which can move the gradients at and beside Ir. In our tests it moved some heavy elements' by next to nothing, and Bi's in Bi₂Se₃ by over half."], "structure": {"cell": {"a": 4.342, "b": 5.371, "c": 4.857}, "sites": [["Ir", "1a", 0, 0, 0], ["Ag", "1d", 0.5, 0.5, 0.3271], ["Zn", "1b", 0, 0.5, -0.0027], ["Zn", "1c", 0.5, 0, 0.3046], ["Zn", "2g", 0, 0.2367, 0.5042], ["Zn", "2h", 0.5, 0.2462, 0.8251]], "relaxed_in": "r²SCAN", "starting_structure": "a calculated one from the Open Quantum Materials Database"}, "values": {"sites": {"Ir": {"isomer_shift_mm_per_s": -0.79, "quadrupole_splitting_mm_per_s": 1.2, "Vzz_1e21_V_per_m2": 7.16, "asymmetry": 0.73, "Vzz_axis": "along b (towards a neighbouring Zn)"}}}, "ground_state": {"method": "r²SCAN", "program": "dft", "energy_above_hull_meV_per_atom": 49, "magnetic_order": "none"}, "notes_on_the_results": {"notes": ["The parameters are for atoms at rest. Velocities are for the γ ray of 73 keV. The splitting has the sign of eQVzz, for the ground level's tabulated quadrupole moment Q of +751 mb (Stone, IAEA, INDC(NDS)-0833, 2021).", "By Löwdin's projections in the DFT code, Ir's d orbitals hold 8.64 electrons, and dxy + dx²−y² − (dxz + dyz)/2 − dz² is +0.06, with z along the axis of Vzz. These counts move charge from anions to cations, so they compare only between sites with like neighbours, and to about 0.03 electron. A positive imbalance makes Vzz more positive, but uneven p orbitals, which aren't counted, often outweigh it.", "The isomer shift is against Ir metal, from the density at the nucleus by a straight line that is fitted to the measured shifts of 7 sites. So few sites make the known error itself unsure, and five of them are complex ions, which we calculated in salts of our own choice."]}, "run_times": {"this_property": ["r²SCAN single point with electric field gradients (8 atoms, 3,432 k-points): 1.8 min on 4 vCPUs (Intel Xeon).", "r²SCAN single point with electric field gradients on a coarser k-mesh as a check (8 atoms, 1,620 k-points): 91 s on 4 vCPUs (Intel Xeon).", "r²SCAN single point (8 atoms, 784 k-points): 53 s on 4 vCPUs (AMD EPYC).", "Together these used 17 vCPU-minutes."]}}